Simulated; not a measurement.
{"stack_from_the_bottom_up": "Cu(111) | about 12 S atoms per nm² | Cu(111)", "subject": "The electrical resistance and the adhesion of a join that holds foreign atoms, such as an etch, a precursor or the air leaves, as at the floor of a via in a chip's wiring.", "series": ["Conductors on both sides of about 12 S atoms per nm² (what changes is the conductor)", "S between two crystals of Cu(111) (what changes is its amount)", "About 12 foreign atoms per nm² between two crystals of Cu(111) (what changes is their element)"], "method": {"structure": "Plane-wave PAW r²SCAN in our DFT code, at 0 K, with a smooth cutoff centred on 450 eV and no spin–orbit coupling. The slab has 134 atoms and 66 Å², with vacuum beyond it and a dipole correction. Its crystals share one plane lattice, at which each bulk was relaxed along the normal. Each lead's outer planes keep that bulk's spacing, and the upper ones move as one block. The rest was relaxed with 12 k-points in the plane and 0.2 eV of Gaussian smearing, without spin.", "search": "The learned potentials PET-MAD-XS and PET-MAD proposed forms, in 2,070 relaxations and short anneals. Those varied each crystal's translation and twin, the foreign atoms' places, and the number of each lead's atoms at its face (by whole formula units), which come from or go to its bulk. 4 of 4 independent searches ended within 0.01 J/m² of PET-MAD's lowest. r²SCAN relaxed 12 forms, and the lowest that kept both leads' crystals whole is given, whose start PET-MAD had put 0.03 J/m² over its own. The faces, their orientation and the repeat were chosen, and the foreign atoms were kept at the join and from forming a gas's molecules, so their loss wasn't tried.", "resistance": "Landauer transmission at zero bias between two semi-infinite perfect crystals, from plane-wave PAW DFT in our DFT code, in r²SCAN, PBEsol and LAK (the meta-GGA of Lebeda, Aschebrock and Kümmel), all on one structure. The junction's potential comes from a slab of 254 atoms, with about 15 Å or more of each crystal, k-points that span 38 Å or more, a Gaussian smearing of 0.1 eV and no search for lower electronic states. Each crystal's potential comes from a bulk run of its own. The plane waves fade out smoothly around 450 eV in r²SCAN, 360 eV in PBEsol and 570 eV in LAK. The conductance per area, G, is averaged over the electrons' energies at 300 K, with the atoms at rest, and is summed over 74 inequivalent k-points in r²SCAN, on a fixed mesh of 12×12. With G₁ and G₂ the perfect crystals' ballistic conductances, the specific resistance is 1/G − (1/G₁ + 1/G₂)/2, a formula that takes the arriving electrons' directions to be randomised. 1 fΩ m² is 10⁻¹⁵ Ω m².", "adhesion": "The work of separation is the least that was found for a cut at the join, with the foreign atoms free to take any place on either face, so a fast crack may need more. The leads' atoms only relax after each such move, though that can rebuild a face. None comes from or goes to the bulk on parting, so the faces keep any vacancies of the join. The potentials relaxed 692 partings, and r²SCAN their best 6. Those came from two independent searches, whose works differed by 0.01 J/m² (2.1%). They tried other places for the foreign atoms only in cuts that ran among them or within about a plane of the nearest, though then from any depth, and only relaxed the other cuts. Each half keeps the stack's plane lattice, and was shaken and relaxed by r²SCAN, with no other search for reconstructions. The energies are single points with 28 k-points and 0.15 eV of smearing, extrapolated to none, each with a search for lower electronic states, which tries other magnetic orders in r²SCAN only. PBEsol and RPBE use r²SCAN's structures, scaled evenly to their own mean volume of the two leads."}, "checks_and_errors": {"resistance": "This method missed its lab check. On sharp joins of 27 pairs of elemental metals, the main method differed from the resistances measured in cold, mostly sputtered multilayers by a factor of 1.8 on average, with 16 too high, and several off by over threefold. A magnet counted by a quarter of the sum of its two spins' resistances. Without the 4 pairs that mix most in those samples the mean factor was 1.6. Where two pairs' measurements differ by over 75%, it ordered them rightly 83% of the time. Through a layer of h-BN it was many orders of magnitude under the one measurement, whose transferred sheet may not have been in clean contact. We found no usable measurement for a conducting liner, a residue or a compound's join. As a second code, SIESTA with TBtrans repeated 88 of our smaller junctions in PBEsol, on the same structures and by the same formula. Of those, 53 had a liner or residue, and 81 were drawn at random. It gave no result on 2 more. It hadn't finished 2 more. Our DFT code's whole resistance differed from SIESTA's by a median 1.9%, and by at most 17%.", "adhesion": "Works of adhesion missed our lab check, on 12 similar pairs, nearly all with Cu. Clean cells at 0 K differed from the measurements, most of which were made hot, by 99% of their size on average (10 too high).", "our_tests_of_these_stacks": "In 12 stacks, longer leads with refined k-points moved the resistance by under 4%, but by 9% through graphene. In eight, denser k-points moved the work by under 1%. The structure is far less sure. Nearly tied forms have differed twofold in resistance. In ten such joins a repeat of 1.6 to 2 times the area, with nearly the same amount, changed the resistance by a median 11% and by up to 33%. It changed the work by a median 11% and by up to 43%, except that the weakest join's doubled. Those changes include any misses of the searches. In 12 drawn at random, a search of twice the effort from another seed ended over 0.01 J/m² lower twice and higher twice, by up to 0.09 J/m² (about 4% of a typical work). ", "limits": "A join with foreign atoms is in the lowest form that was found with the conductors' faces free to rearrange, and not as a process would leave it. Leads of one conductor are aligned or twinned, so their clean join has no ordinary grain boundary and little or no resistance, whereas two conductors' has its own. The repeat is too small for wide islands. Semilocal functionals can make an oxide or a halide conduct too well."}, "layers_in_r²SCAN": {"lower Cu": {"crystal": "fcc", "surface_cells": 12, "principal_strains_in_the_plane_percent": [0.0, 0.0], "strain_along_the_normal_percent": 0.0}, "S": {"atoms": {"S": 8}, "atoms_per_nm2": 12.0, "range_of_their_heights_A": 2.6}, "upper Cu": {"crystal": "fcc", "surface_cells": 12, "principal_strains_in_the_plane_percent": [0.0, 0.0], "strain_along_the_normal_percent": 0.0, "least_angle_between_its_closest_rows_and_those_of_the_crystal_below_deg": 0, "orientation": "the lower lead's"}, "the_conductor's_atoms_at_the_join_beyond_two_perfect_faces": 6}, "resistance": {"by_method": {"r²SCAN": {"specific_resistance_fOhm_m2": 4.55, "conductance_per_fOhm_m2": 0.1835, "perfect_crystal's_ballistic_conductance_per_fOhm_m2": 1.12, "percent_of_channels_reflected": 83.6, "change_in_the_resistance_on_every_other_k_point_percent": 1.3}, "PBEsol": {"specific_resistance_fOhm_m2": 3.68, "conductance_per_fOhm_m2": 0.2184, "perfect_crystal's_ballistic_conductance_per_fOhm_m2": 1.11, "percent_of_channels_reflected": 80.4, "change_in_the_resistance_on_every_other_k_point_percent": 1.5}, "LAK": {"specific_resistance_fOhm_m2": 5.47, "conductance_per_fOhm_m2": 0.1571, "perfect_crystal's_ballistic_conductance_per_fOhm_m2": 1.12, "percent_of_channels_reflected": 85.9, "change_in_the_resistance_on_every_other_k_point_percent": 0.9}}, "range_across_methods_as_percent_of_their_mean": 39.1, "what_it_adds_to_a_via_of_10_by_10_nm_in_r²SCAN_ohm": 45.5}, "adhesion": {"the weakest cut": {"work_of_separation_J_m2": {"r²SCAN": 0.66, "PBEsol": 0.71, "RPBE": 0.22}, "S_atoms_on_each_half": {"lower": 4, "upper": 4}, "outer_layers_of_each_relaxed_half_ending_at_its_face": {"lower": "12 Cu / 4 Cu + 3 S / 1 S", "upper": "12 Cu / 12 Cu / 4 S + 2 Cu"}, "work_functions_of_the_parted_faces_in_r²SCAN_eV": {"lower half": 5.07, "upper half": 5.12}}}, "other_low_forms": [{"r²SCAN_energy_over_the_given_form_J_m2": 0.007, "r²SCAN_specific_resistance_fOhm_m2": 4.41}, {"upper_lead's_orientation": "turned by 180° about the normal from the given form's", "r²SCAN_energy_over_the_given_form_J_m2": 0.039, "r²SCAN_specific_resistance_fOhm_m2": 4.67}], "bonds_and_charges_in_r²SCAN": {"S": {"its_atoms": {"S": {"atoms": 8, "mean_bader_charge_e": -0.77}}, "their_neighbours": {"S-S": {"shortest_A": 3.51}, "S-Cu": {"shortest_A": 2.22, "within_2.84_A": {"for_each_atom": 5.2, "mean_A": 2.32}}}, "the_leads'_atoms_within_its_range_of_heights": {"Cu": {"atoms": 6, "mean_bader_charge_e": 0.51}}, "the_leads'_atoms_that_it_touches_beyond_that_range": {"Cu": {"atoms": 24, "mean_bader_charge_e": 0.12}}}, "the leads' deeper relaxed planes": {"lower Cu": {"Cu": {"atoms": 24, "mean_bader_charge_e": 0.01}}, "upper Cu": {"Cu": {"atoms": 24, "mean_bader_charge_e": 0.01}}}, "net_bader_charge_e_per_nm2": {"S": -9.3}}, "notes": ["From the bottom up, the repeat's layers of atoms around the S are 12 Cu / 12 Cu / 4 S + 3 Cu / 4 S + 3 Cu / 12 Cu / 12 Cu, with 2.1, 2.0, 2.2, 2.0 and 2.1 Å between their mean heights. One plane there is crossed by no bond of under 2.91 Å between the leads' atoms.", "On parting, 2 Cu of the leads moved by over 1 Å (up to 2.3), and the work includes whatever that rebuilding gains."], "structure": {"about": "The relaxed slab. Its first 24 atoms and its next 24 are perfect crystal, which the lower and the upper lead continue.", "cell_A": [[8.7585, 0.0, 0.0], [-4.3793, 7.5851, 0.0], [0.0, 0.0, 36.0]], "atoms_A": [["Cu", -2.92, 5.057, 8.564], ["Cu", 1.46, 0.0, 8.564], ["Cu", 1.46, 2.528, 8.564], ["Cu", 1.46, 5.057, 8.564], ["Cu", 5.839, 0.0, 8.564], ["Cu", 5.839, 2.528, 8.564], ["Cu", -0.73, 3.793, 8.564], ["Cu", -0.73, 6.321, 8.564], ["Cu", 3.649, 1.264, 8.564], ["Cu", 3.649, 3.793, 8.564], ["Cu", 3.649, 6.321, 8.564], ["Cu", -0.73, 1.264, 8.564], ["Cu", -3.649, 6.321, 6.5], ["Cu", 0.73, 1.264, 6.5], ["Cu", 0.73, 3.793, 6.5], ["Cu", 0.73, 6.321, 6.5], ["Cu", 5.109, 1.264, 6.5], ["Cu", 5.109, 3.793, 6.5], ["Cu", -1.46, 5.057, 6.5], ["Cu", 2.92, 0.0, 6.5], ["Cu", 2.92, 2.528, 6.5], ["Cu", 2.92, 5.057, 6.5], ["Cu", 7.299, 0.0, 6.5], ["Cu", -1.46, 2.528, 6.5], ["Cu", -3.048, 7.461, 27.093], ["Cu", 1.331, 2.404, 27.093], ["Cu", 1.331, 4.933, 27.093], ["Cu", 1.331, 7.461, 27.093], ["Cu", 5.71, 2.404, 27.093], ["Cu", 5.71, 4.933, 27.093], ["Cu", -0.859, 6.197, 27.093], ["Cu", 3.521, 1.14, 27.093], ["Cu", 3.521, 3.668, 27.093], ["Cu", 3.521, 6.197, 27.093], ["Cu", 7.9, 1.14, 27.093], ["Cu", -0.859, 3.668, 27.093], ["Cu", -2.318, 6.197, 29.157], ["Cu", 2.061, 1.14, 29.157], ["Cu", 2.061, 3.668, 29.157], ["Cu", 2.061, 6.197, 29.157], ["Cu", 6.44, 1.14, 29.157], ["Cu", 6.44, 3.668, 29.157], ["Cu", -0.129, 4.933, 29.157], ["Cu", -0.129, 7.461, 29.157], ["Cu", 4.251, 2.404, 29.157], ["Cu", 4.251, 4.933, 29.157], ["Cu", 4.251, 7.461, 29.157], ["Cu", -0.129, 2.404, 29.157], ["Cu", -0.749, 1.293, 14.759], ["Cu", -0.692, 3.778, 14.816], ["Cu", -0.701, 6.296, 14.698], ["Cu", 3.658, 1.286, 14.702], ["Cu", 3.662, 3.8, 14.757], ["Cu", 3.635, 6.331, 14.752], ["Cu", -2.864, 7.576, 14.809], ["Cu", 1.48, 2.509, 14.663], ["Cu", 1.476, 5.063, 14.644], ["Cu", 5.847, 0.002, 14.778], ["Cu", 5.821, 2.523, 14.736], ["Cu", 5.815, 5.081, 14.762], ["Cu", -1.438, 2.521, 12.704], ["Cu", -1.442, 5.055, 12.702], ["Cu", 2.908, 0.0, 12.682], ["Cu", 2.943, 2.527, 12.672], ["Cu", 2.951, 5.076, 12.673], ["Cu", 7.291, 0.007, 12.703], ["Cu", 0.744, 1.253, 12.689], ["Cu", 0.712, 3.791, 12.668], ["Cu", 0.744, 6.324, 12.656], ["Cu", 5.134, 1.279, 12.689], ["Cu", 5.11, 3.801, 12.696], ["Cu", -3.628, 6.314, 12.71], ["Cu", -2.18, 3.79, 10.641], ["Cu", -2.184, 6.318, 10.617], ["Cu", 2.195, 1.267, 10.609], ["Cu", 2.195, 3.796, 10.63], ["Cu", 2.198, 6.325, 10.609], ["Cu", 6.577, 1.264, 10.616], ["Cu", 0.006, 2.523, 10.613], ["Cu", 0.003, 5.058, 10.603], ["Cu", 4.382, 0.008, 10.632], ["Cu", 4.389, 2.532, 10.614], ["Cu", 4.391, 5.057, 10.613], ["Cu", 0.004, -0.007, 10.641], ["Cu", -0.877, 3.696, 20.896], ["Cu", -0.866, 6.216, 20.915], ["Cu", 3.513, 1.14, 20.895], ["Cu", 3.52, 3.647, 21.021], ["Cu", 3.531, 6.16, 20.973], ["Cu", 7.886, 1.109, 20.844], ["Cu", 1.318, 2.43, 20.905], ["Cu", 1.329, 4.931, 20.873], ["Cu", 1.32, 7.44, 20.938], ["Cu", 5.706, 2.376, 20.988], ["Cu", 5.705, 4.905, 20.854], ["Cu", -3.063, 7.495, 20.899], ["Cu", -0.154, 2.402, 22.965], ["Cu", -0.14, 4.934, 22.94], ["Cu", -0.14, 7.459, 22.957], ["Cu", 4.243, 2.384, 23.025], ["Cu", 4.258, 4.927, 22.992], ["Cu", 4.24, 7.468, 22.958], ["Cu", 2.046, 1.146, 22.945], ["Cu", 2.037, 3.668, 22.977], ["Cu", 2.053, 6.179, 22.995], ["Cu", 6.444, 1.123, 22.965], ["Cu", 6.429, 3.678, 22.968], ["Cu", -2.339, 6.198, 22.97], ["Cu", 0.594, 1.145, 25.03], ["Cu", 0.588, 3.667, 25.031], ["Cu", 0.595, 6.192, 25.033], ["Cu", 4.98, 1.131, 25.044], ["Cu", 4.979, 3.665, 25.05], ["Cu", 4.978, 6.202, 25.041], ["Cu", -1.593, 7.462, 25.027], ["Cu", 2.782, 2.401, 25.042], ["Cu", 2.786, 4.929, 25.047], ["Cu", 2.788, 7.455, 25.04], ["Cu", 7.164, 2.403, 25.035], ["Cu", -1.592, 4.939, 25.031], ["S", -2.311, 6.234, 19.119], ["S", -0.139, 2.439, 19.101], ["S", 4.19, 0.059, 16.552], ["S", 2.121, 3.849, 16.567], ["S", 2.058, 6.339, 19.038], ["S", 4.264, 2.486, 19.137], ["Cu", 0.602, 2.171, 16.921], ["S", 0.001, 0.021, 16.54], ["S", 6.511, 3.764, 16.541], ["Cu", 1.163, 5.914, 16.898], ["Cu", 6.452, 2.969, 18.725], ["Cu", 2.979, 4.301, 18.742], ["Cu", 4.288, 6.784, 18.712], ["Cu", -1.619, 5.9, 16.94]]}, "run_times": ["r²SCAN relaxation of a bulk crystal, in our DFT code (1 atoms): 5 s on 8 vCPUs (AMD EPYC).", "r²SCAN relaxation of the bulk crystals on their common plane lattice, in our DFT code (1 atoms): 6 s on 8 vCPUs (AMD EPYC).", "search for the stack's forms with the learned potentials PET-MAD-XS and PET-MAD, 4 runs (122 to 135 atoms): 4,024 to 5,627 s each on 16 vCPUs (AMD EPYC).", "r²SCAN relaxation of the stack, in our DFT code, 12 runs (122 to 136 atoms): 268 to 1,151 s each on 16 vCPUs (AMD EPYC, AMD EPYC 9755, AMD EPYC 9R45, Intel Xeon, Intel Xeon 6975P-C, Intel Xeon Platinum 8488C).", "r²SCAN single point of a strained bulk crystal, in our DFT code (1 atoms): 15 s on 8 vCPUs (AMD EPYC).", "r²SCAN single point, in our DFT code, 3 runs (134 atoms): 62 to 72 s each on one H100.", "search for the weakest cut with the learned potentials PET-MAD-XS and PET-MAD, 2 runs (134 atoms): 323 to 373 s each on 16 vCPUs (AMD EPYC, Intel Xeon).", "r²SCAN relaxation of one of the parted halves, in our DFT code, 12 runs (66 to 68 atoms): 61 to 269 s each on 16 vCPUs (AMD EPYC, Intel Xeon).", "r²SCAN single point, in our DFT code, 2 runs (66 to 68 atoms): 630 to 733 s each on 16 vCPUs (AMD EPYC, Intel Xeon).", "PBEsol relaxation of a bulk crystal, in our DFT code (1 atoms): 5 s on 8 vCPUs (AMD EPYC).", "PBEsol single point, in our DFT code, 2 runs (66 to 68 atoms): 598 to 699 s each on 16 vCPUs (Intel Xeon).", "RPBE relaxation of a bulk crystal, in our DFT code (1 atoms): 5 s on 8 vCPUs (AMD EPYC).", "RPBE single point, in our DFT code, 2 runs (66 to 68 atoms): 341 to 362 s each on 16 vCPUs (AMD EPYC).", "PBEsol single point, in our DFT code (134 atoms): 564 s on 32 vCPUs (AMD EPYC).", "RPBE single point, in our DFT code (134 atoms): 552 s on 32 vCPUs (AMD EPYC).", "r²SCAN transmission in our DFT code, 3 runs (254 atoms): 103 to 131 s each on one H100.", "PBEsol transmission in our DFT code (254 atoms): 88 s on one H100.", "LAK transmission in our DFT code (254 atoms): 149 s on one H100."]}